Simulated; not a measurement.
{"formula": "TiTaMoGa", "space_group": "P4mm", "property": "optical response and colour of a metal", "method": {"name": "r²SCAN", "program": "dft", "known_error": "In our tests on 21 metals, its reflectance near 633 nm missed the measured one by 4 percentage points in the median, but by 19 to 28 in copper, TiN and AuAl₂, and in an earlier test by 38 in VN."}, "notes": ["The spectrum is that of independent particles, without local fields or spin–orbit coupling. The free electrons' damping isn't calculated, but taken as 0.1 eV. The transitions between bands are smeared by 0.1 eV, and their lifetimes, which would smooth peaks and dips, are left out.", "A reflectance is a flat surface's at normal incidence, and the colour is that of its mirror reflection in daylight. They and ε are means over polarisations. The film is free-standing and has that mean ε, and the sunlight is AM1.5G. The sphere is far smaller than the wavelength, and a value for a range is a mean over photon energy.", "The lowest plasmon is taken as the first energy at which ε₁ rises through zero with an ε₂ under 2, or under 5 if that zero is sharp. The strongest peak of energy loss can lie far higher. Over 8 eV ε₁ often grazes zero, so the plasmon can be many eV wide, and another zero could have counted. Its energy hasn't been tested against measurement."], "structure": {"cell": {"a": 3.279, "c": 5.996}, "sites": [["Ti", "1a", 0, 0, 0], ["Ta", "1a", 0, 0, 0.4885], ["Mo", "1b", 0.5, 0.5, 0.2441], ["Ga", "1b", 0.5, 0.5, 0.7513]], "relaxed_in": "r²SCAN", "starting_structure": "a calculated one from the Alexandria database"}, "values": {"unscreened_plasma_energy_of_free_electrons_eV": 3.11, "least_unscreened_plasma_energy_over_polarisations_eV": 3.03, "polarisation_of_plasmon_and_onset": "none, as they are those of the mean ε", "lowest_plasmon_eV": 20.43, "interband_onset_eV": null, "reflectance_percent": {"450 nm": 58, "550 nm": 55, "633 nm": 56, "650 nm": 56}, "permittivity_at_633_nm": {"ε1": 11, "ε2": 30}, "interband_ε2": {"0.5 eV": 36, "0.75 eV": 41, "1 eV": 39, "1.25 eV": 33, "1.5 eV": 31, "2 eV": 29, "3 eV": 23, "5 eV": 13}, "colour_CIELAB": {"L*": 80, "a*": 1, "b*": -2, "C*": 2}, "sunlight_absorbed_by_an_opaque_piece_percent": 43, "daylight_through_a_10_nm_film_percent": 15, "width_of_hyperbolic_range_eV": 0.0, "absorption_of_a_small_sphere_in_water_um2_per_um3": {"400 to 700 nm": 8.8, "700 to 1350 nm": 3.4}, "mean_interband_ε2_from_800_to_2500_nm": 36}, "ground_state": {"method": "r²SCAN", "program": "dft", "energy_above_hull_meV_per_atom": 36, "magnetic_order": "none"}, "notes_on_the_results": {"notes": ["The free electrons' plasma energy is 3.11 eV (3.0 across c and 3.3 along c). The mean ε₁ first rises through zero at 0.40 eV, but with an ε₂ of 51 that is too damped to count as a plasmon. The lowest zero that is sharp, or has little loss, is the plasmon at 20.43 eV.", "Up to 8 eV, the mean ε₂ of the transitions between bands has a local peak of 43 at 0.8 eV. It is already over 1 at 0.3 eV, the lowest energy that is looked at, so no onset is given. A clear window, in which it stays under 1 just above the plasmon, is looked for only where the plasmon lies under 5 eV.", "The absorption of a small sphere of it in water has no strong, clear peak between 0.5 and 5 eV, but rises to 40 μm² per μm³ by 5 eV. The sphere's plasmon needs ε₁ near −3.5 and a small ε₂.", "From 2.76 eV to 3.78 eV, ε₁ is negative for one polarisation and positive for another, and that is the widest of several such stretches. But to count as hyperbolic it has to be larger in size than ε₂ in both, and no such range is 0.05 eV wide. Within that stretch it comes nearest at 3.49 eV, where ε is −2.2 + 19i across c and 2.5 + 22i along c."]}, "run_times": {"this_property": ["r²SCAN single point with independent-particle optics (4 atoms, 968 k-points, 484-point k-mesh for the optics, 63 bands, k·p interpolation between the k-points): 57 s on 4 vCPUs (Intel Xeon)."]}}